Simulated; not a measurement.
{"formula": "Tl2Ag2ZrSe4", "space_group": "C2/m", "property": "Bader charges", "method": {"name": "r²SCAN+rVV10, with Bader's analysis of the density", "program": "our DFT code", "known_error": "In our tests on over 100 crystals, our DFT code's and VASP's mean charges of an element differed by 0.01 e in the median, and by about 0.3 e at most, in perchlorates, where our DFT code's match a calculation with all the electrons."}, "notes": ["Sites are numbered by element in the order of the structure's list, and are given only where an element's atoms differ by 0.05 e or more.", "A Bader charge is not an oxidation state: in a salt it's usually smaller, and in an alloy it also counts how the atoms share the space.", "Our own script averages the atoms' charges, and gives any maximum of the density on a bond between two like atoms of a non-metal or metalloid to those atoms.", "The values leave out spin–orbit coupling.", "The remaining notes are on the crystal's structure and ground state.", "r²SCAN+rVV10 puts Cu's and Ag's filled d levels too high, so such a compound's gap is typically 0.6 to 1.1 eV too narrow, and can close."], "values": {"mean_charges_e": {"Tl": 0.57, "Ag": 0.23, "Zr": 2.04, "Se": -0.91}, "charges_of_unlike_sites_e": {"Se1": -0.83, "Se2": -0.98}, "mean_basin_volumes_Å3": {"Tl": 29.1, "Ag": 18.5, "Zr": 13.9, "Se": 28.6}}, "structure": {"cell": {"a": 15.23, "b": 4.007, "c": 7.853, "beta": 111.12}, "sites": [["Tl", "4i", 0.1391, 0, 0.5794], ["Ag", "4i", 0.3197, 0, 0.0308], ["Zr", "2a", 0, 0, 0], ["Se", "4i", 0.1899, 0, 0.2047], ["Se", "4i", 0.4961, 0, 0.2361]], "relaxed_in": "r²SCAN+rVV10", "starting_structure": "a calculated one from the Alexandria database"}, "ground_state": {"method": "r²SCAN+rVV10", "program": "our DFT code", "energy_above_hull_meV_per_atom": 18, "magnetic_order": "none"}, "run_times": {"this_property": ["Our DFT code, r²SCAN+rVV10 single point with Bader charges (9 atoms, 200 k-points): 7 s on 16 vCPUs (AMD EPYC)."]}}